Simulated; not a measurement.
{"formula": "CaNi2", "space_group": "Fd-3m", "property": "surface energy and work function", "of": {"face": "(1 0 0)", "terminations": ["Ca, with 2 Ni at 0.89 Å beneath it as cut", "2 Ni, with Ca at 0.89 Å beneath it as cut"]}, "method": {"name": "r²SCAN on a slab", "program": "dft", "known_error": "In our r²SCAN tests on four faces of Fe and Ni, work functions were 0.25 to 1.0 eV too low, and Fe's mean surface energy matched measurement; other magnets' are untested."}, "notes": ["Those differ slightly, which adds to the error of any difference between the runs, and can by itself fail a check.", "The slab was started in the crystal's magnetic order, and no other was tried at the face.", "The surface stress is rough: in our test on one face of a metal, it went from 0.8 to 1.9 N/m with the mesh and the thickness.", "The cut breaks 39.5 Ca–Ni (2.95 Å), 15.8 Ni–Ni (2.52 Å) and 7.9 Ca–Ca (3.08 Å) bonds per nm², for the two new faces together.", "The slab's two sides differ, so its energy and stress are their means, and any pair of numbers is in the order of the terminations.", "The slab is bare and stoichiometric. A learned potential (PET-OMat) chose its cut and starting positions, from which r²SCAN relaxed it, with its middle held. A reconstruction may have been missed, and no other thickness was tried."], "caution": "The crystal's structure or ground state is in some doubt; see the notes after the results.", "values": {"mean_surface_energy_J_per_m2": 1.33, "work_function_eV": [2.53, 3.69], "mean_tensile_surface_stress_averaged_over_directions_N_per_m": 1.8, "outer_atoms_move_out_from_slab_middle_A": [{"Ca": 0.26}, {"Ni": -0.27}]}, "structure": {"origin_choice": 2, "cell": {"a": 7.12}, "sites": [["Ca", "8a", 0.125, 0.125, 0.125], ["Ni", "16d", 0.5, 0.5, 0.5]], "relaxed_in": "r²SCAN", "starting_structure": "a calculated one from the Materials Project", "slab": {"atoms": 18, "thickness_A": 10.7, "surface_cell": {"a": 5.03, "b": 5.03, "gamma": 90.0}}}, "ground_state": {"method": "r²SCAN", "program": "dft", "energy_above_hull_meV_per_atom": 0, "magnetic_order": "ferromagnetic", "kind_of_order_is_decided_in_this_method": false}, "notes_on_the_results": {"notes": ["Another cut of this face gives 1.26 J/m².", "Another cut of this face gives 1.28 J/m².", "The remaining notes are on the crystal's structure and ground state.", "The magnetic order is undecided, since the lowest states are too close to rank with confidence. DFT often gives a metal weak moments that the real one lacks, so this one's may not be real."]}, "run_times": {"this_property": ["The learned potential PET-OMat, first guess at the structure, which DFT may not use (6 atoms): 8 s on 4 vCPUs (AMD EPYC).", "The learned potential PET-OMat, screening and relaxations of candidate slabs, 3 runs (at most 96 atoms): from 34 s (1 face) to 2.5 min (7 faces) on 16 vCPUs (Intel Xeon), summing to 3.7 min.", "r²SCAN relaxation in a fixed cell, 7 runs (spin-polarised, cell with vacuum, 4 steps): from 33 s (18 atoms, 64 k-points) to 3.8 min (30 atoms, 48 k-points) on 16 vCPUs (AMD EPYC), summing to 14 min.", "r²SCAN single point, 9 runs (spin-polarised): from 47 s (18 atoms, 121 k-points, cell with vacuum) to 3.3 min (30 atoms, 88 k-points, cell with vacuum) on 16 vCPUs (AMD EPYC), summing to 15 min.", "r²SCAN single point, 3 runs (6 atoms, spin-polarised): from 77 s (1,936 k-points) to 2.9 min (2,288 k-points) on 4 vCPUs (AMD EPYC), summing to 5.8 min.", "r²SCAN single point (36 atoms, 77 k-points, spin-polarised, cell with vacuum): 6.8 min on 16 vCPUs (AMD EPYC).", "Together these used 11 vCPU-hours.", "These runs were for 7 cuts of its faces together."]}}